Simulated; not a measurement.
{"formula": "BiSbO3", "space_group": "C2/c", "property": "electric field gradients and quadrupole couplings", "method": {"name": "r²SCAN", "program": "dft", "known_error": "In our tests on 74 crystals, 83 quadrupole couplings of various elements lay typically 10% from the measured ones, and within 25% four times in five, though small ones can be far off."}, "notes": ["The gradients are for atoms at rest. Vzz is the tensor's principal value of largest size. A coupling is the size of eQVzz/h, for the isotope's tabulated quadrupole moment Q (Stone, IAEA, INDC(NDS)-0833, 2021, and for Bi arXiv:2503.19488). A site's number counts its element's sites in the structure's order. The gradients are calculated with harder PAW data than usual, which can change the gradients at elements other than Bi by about a tenth.", "Spin–orbit coupling is left out, which can move the gradients at and beside Bi and Sb. In our tests it moved some heavy elements' by next to nothing, and Bi's in Bi₂Se₃ by over half.", "The remaining notes are on the crystal's structure and ground state.", "With spin–orbit coupling a gap in r²SCAN is usually too narrow, so it needn't be nearer the real one than the gap without."], "caution": "Some of these results are doubtful; see the notes after them.", "values": {"sites": {"Bi1": {"Vzz_1e21_V_per_m2": 21.9, "asymmetry": 0.94, "Vzz_axis": "at 64° to its shortest bond (to O)", "isotope": "209Bi", "quadrupole_coupling_size_MHz": 223, "highest_NQR_line_MHz": 34.4}, "Bi2": {"Vzz_1e21_V_per_m2": 12.2, "asymmetry": 0.3, "Vzz_axis": "at 77° to its shortest bond (to O)", "isotope": "209Bi", "quadrupole_coupling_size_MHz": 125, "highest_NQR_line_MHz": 20.6}, "Sb": {"Vzz_1e21_V_per_m2": -43.3, "asymmetry": 0.44, "isotope": "121Sb", "quadrupole_coupling_size_MHz": 569, "highest_NQR_line_MHz": 165}, "O1": {"Vzz_1e21_V_per_m2": -7.34, "asymmetry": 0.49, "isotope": "17O", "quadrupole_coupling_size_MHz": 4.54, "highest_NQR_line_MHz": 1.31}, "O2": {"Vzz_1e21_V_per_m2": -6.75, "asymmetry": 0.5, "isotope": "17O", "quadrupole_coupling_size_MHz": 4.18, "highest_NQR_line_MHz": 1.2}, "O3": {"Vzz_1e21_V_per_m2": -6.78, "asymmetry": 0.91, "isotope": "17O", "quadrupole_coupling_size_MHz": 4.2, "highest_NQR_line_MHz": 1.13}}}, "structure": {"cell": {"a": 10.721, "b": 6.058, "c": 10.968, "beta": 104.96}, "sites": [["Bi", "4c", 0.25, 0.25, 0], ["Bi", "4e", 0, 0.238, 0.25], ["Sb", "8f", 0.1314, 0.3323, 0.6403], ["O", "8f", 0.0757, 0.3583, 0.086], ["O", "8f", 0.1399, 0.4459, 0.8135], ["O", "8f", 0.1969, 0.075, 0.3754]], "relaxed_in": "r²SCAN", "starting_structure": "a calculated one from the Alexandria database"}, "ground_state": {"method": "r²SCAN", "program": "dft", "energy_above_hull_meV_per_atom": 114, "magnetic_order": "none"}, "notes_on_the_results": {"notes": ["By Löwdin's projections, Bi1's p orbital along the axis of Vzz holds 0.49 electrons, and the two across it 0.54 each on average; Bi2's p orbital along the axis of Vzz holds 0.53 electrons, and the two across it 0.55 each on average. These counts move charge from anions to cations, so they compare only between sites with like neighbours, and to about 0.03 electron. In our tests an imbalance of under 0.2 electron followed the gradient poorly.", "Where the asymmetry is near 1, Vzz's sign and axis say little.", "The remaining notes are on the crystal's structure and ground state.", "Another structure of this formula, one built by analogy with a form of SbAsO₃, in space group P2_1/c, lies 47 meV per atom below the crystal.", "Without spin–orbit coupling, a wide gap in r²SCAN of an oxide of Bi is typically within about 10% of the measured edge of absorption."]}, "run_times": {"this_property": ["r²SCAN single point with electric field gradients (20 atoms, 108 k-points, 800 eV cutoff): 24 s on 16 vCPUs (AMD EPYC).", "r²SCAN single point (20 atoms, 108 k-points): 11 s on 16 vCPUs (AMD EPYC).", "Together these used 9.3 vCPU-minutes."]}}